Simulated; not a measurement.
{"formula": "Mg(NO3)2", "space_group": "Pca2_1", "property": "orbital make-up of the electronic states", "method": {"name": "r²SCAN, with Löwdin's projections of the states", "program": "our DFT code", "known_error": "In our tests on 61 crystals, our DFT code and VASP agreed within 0.05 eV on a centre and 1 point on a share nine times in ten, but another choice of orbitals often changes a share by 10 to 60% of itself, and typically moves a centre by 0.1 eV, or by 0.3 for an early metal's d and 0.7 for a metal's p."}, "notes": ["Our DFT code projects the states on free atoms' orbitals, made orthogonal by Löwdin's method, and our own script averages over energy, so counts and shares are approximate.", "A shell's centre is the mean energy of the middle 80% of its filled states, over all its element's atoms, and its marks are the means around their 10% and 90% points. Its count includes its share of the bonds, so a formally empty shell has one too.", "What a shell has below the lowest energy that is counted, as in the 2s bands of N, O and F, is left out, so its count can be short.", "Energies are from the valence-band top, and states are counted down to −12 eV. A shell may have gaps between its marks, so its centre is a mean and needn't be a level. Weight in a distant band can pull a mark far out, and the centre too.", "The shares of the highest filled and the lowest empty state are means over any states that are degenerate with them. Those within 0.3 eV can differ, since a flatter band nearby can outweigh that state.", "The rest of the states lies in shells that aren't named, such as most elements' outer s, or in no orbital, as between the atoms. Most metals' empty p shells aren't projected on, so their neighbours' counts and shares take in part of that weight.", "The remaining notes are on the crystal's structure and ground state.", "The gap in r²SCAN is typically 20 to 30% too narrow, by our tests."], "caution": "The crystal's structure or ground state is in some doubt; see the notes after the results.", "structure": {"cell": {"a": 7.497, "b": 15.114, "c": 7.383}, "sites": [["Mg", "4a", 0.0121, 0.1201, 0], ["Mg", "4a", 0.0177, 0.6267, 0.0233], ["N", "4a", 0.147, 0.714, 0.686], ["N", "4a", 0.1592, 0.2026, 0.658], ["N", "4a", 0.1631, 0.9475, 0.8532], ["N", "4a", 0.1754, 0.4554, 0.8553], ["O", "4a", 0.0317, 0.9419, 0.7502], ["O", "4a", 0.0488, 0.2631, 0.682], ["O", "4a", 0.0476, 0.7243, 0.8204], ["O", "4a", 0.0538, 0.4537, 0.7405], ["O", "4a", 0.1485, 0.769, 0.5606], ["O", "4a", 0.1445, 0.1319, 0.7432], ["O", "4a", 0.1629, 0.0023, 0.9796], ["O", "4a", 0.1788, 0.5156, 0.9704], ["O", "4a", 0.2058, 0.3973, 0.3553], ["O", "4a", 0.2058, 0.8981, 0.3313], ["O", "4a", 0.2152, 0.2126, 0.0491], ["O", "4a", 0.2452, 0.6474, 0.6783]], "relaxed_in": "r²SCAN", "starting_structure": "a calculated one from the Materials Project"}, "values": {"filled_shells": {"N 2p": {"electrons_per_atom": 1.8, "centre_eV": -7.52, "lower_mark_eV": -8.1, "upper_mark_eV": -7.0}, "O 2p": {"electrons_per_atom": 4.6, "centre_eV": -2.96, "lower_mark_eV": -8.2, "upper_mark_eV": -0.3}}, "shares_within_0.3_eV_of_the_valence_band_top_percent": {"O 2p": 99, "the rest": 1}, "shares_within_0.3_eV_of_the_conduction_band_bottom_percent": {"O 2p": 57, "N 2p": 38, "the rest": 5}, "shares_of_the_highest_filled_state_percent": {"O 2p": 99, "the rest": 1}, "shares_of_the_lowest_empty_state_percent": {"O 2p": 57, "N 2p": 39, "the rest": 4}}, "ground_state": {"method": "r²SCAN", "program": "our DFT code", "energy_above_hull_meV_per_atom": 7, "magnetic_order": "none"}, "notes_on_the_results": {"notes": ["The remaining notes are on the crystal's structure and ground state.", "The crystal lies 7 meV per atom above another structure of this formula, one from the Materials Project in space group Pa-3."]}, "run_times": {"this_property": ["Our DFT code, r²SCAN single point with density of states (72 atoms, 48 k-points, 256-point k-mesh for the density of states): 7.0 min on 16 vCPUs (AMD EPYC)."]}}